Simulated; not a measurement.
{"formula": "LiInS2", "space_group": "Pna2_1", "property": "relaxed structure and ground state", "method": {"name": "r²SCANh", "program": "dft", "in_general": "The crystal is relaxed with density functional theory in a plane-wave PAW code, using r²SCANh, a hybrid of r²SCAN with a tenth of exact exchange, with spin. DFT starts from a learned potential's guess (PET-MAD or PET-OMat) where that lies near the starting structure, and from the starting structure too where the guess goes far. A few collinear magnetic orders are tried wherever a moment survives, and the relaxation keeps the starting symmetry unless such an order lowers it. All this is at 0 K, for perfectly ordered crystals, without zero-point energy, spin–orbit coupling, a Hubbard U or long-range dispersion forces. Here r²SCAN relaxes each crystal first and searches its magnetic orders. r²SCANh then relaxes it again on a coarser k-mesh, and its energy is corrected to the usual mesh by the change that r²SCAN shows between the two. That leaves an error of about 2 meV per atom in an insulator, and up to 20 in a metal. Where both functionals give a crystal no moments and a gap of over 0.15 eV, and r²SCAN shows that the coarser mesh displaces its structure, that is corrected in the same way."}, "values": {"volume_Å3_per_atom": 22.81, "density_g_per_cm3": 3.38, "formation_energy_eV_per_atom": -1.164, "band_gap_eV": 3.39, "least_direct_gap_eV": 3.39, "magnetic_order": "none"}, "structure": {"cell": {"a": 6.924, "b": 8.088, "c": 6.516}, "sites": [["Li", "4a", 0.085, 0.1241, 0], ["In", "4a", 0.081, 0.6257, 0.0021], ["S", "4a", 0.0806, 0.6274, 0.3816], ["S", "4a", 0.0835, 0.1236, 0.3757]], "relaxed_in": "r²SCANh", "starting_structure": "a measured one from the Crystallography Open Database", "before_relaxation": {"space_group": "Pna2_1", "cell": {"a": 6.887, "b": 8.05, "c": 6.474}, "sites": [["Li", "4a", 0.0912, 0.1121, 0], ["In", "4a", 0.0805, 0.6256, 0.0119], ["S", "4a", 0.0802, 0.6296, 0.3923], ["S", "4a", 0.0842, 0.1263, 0.3862]]}}, "measured": ["Measured at an unlisted temperature: a = 6.887 Å, b = 8.050 Å and c = 6.474 Å (Doklady Akademii Nauk SSSR 280, 398, 1985; COD 1508502). The relaxed volume is 1.7% larger. In the measured cell, the relaxed fractional coordinates put every atom within 0.12 Å of its measured place."], "notes_on_the_results": {"notes": ["Relaxed LiInS₂: space group Pna2_1, 16 atoms in the primitive cell, 22.81 Å³ per atom, 3.38 g/cm³", "Neighbours: Li has 4 S (2 at 2.44, 1 at 2.45 and 1 at 2.46 Å) [LiS₄ tetrahedron]. In has 4 S (1 at 2.46 and 3 at 2.47 Å) [InS₄ tetrahedron]. S1 has 2 Li at 2.44 Å and 2 In at 2.46 and 2.47 Å. S2 has 2 Li at 2.45 and 2.46 Å and 2 In at 2.47 Å. The shortest Li–In distance is 3.98 Å.", "Formation energy: −1.164 eV per atom, from bcc Li (space group Im-3m), tetragonal In (space group I4/mmm) and orthorhombic S₈ (space group Fddd).", "Magnetism: no moments.", "r²SCAN had relaxed the crystal to 22.90 Å³ per atom.", "Band gap (r²SCANh): 3.39 eV, direct, at Γ. On this structure r²SCAN's gap is 2.79 eV, and direct."]}, "run_times": {"this_calculation": ["r²SCAN single point, 4 runs (16 atoms): from 7 s (3×3×3 k-mesh) to 23 s (36 k-points, spin-polarised) on 4 vCPUs, summing to 67 s.", "r²SCAN relaxation (16 atoms, 36 k-points, 4 steps): 15 s on 4 vCPUs (AMD EPYC 9R45).", "r²SCANh relaxation (16 atoms, 3×3×3 k-mesh, 4 steps): 49 s on 16 vCPUs (Intel Xeon).", "r²SCAN single point with band energies (16 atoms, 36 k-points, bands at 66 k-points): 28 s on 16 vCPUs (Intel Xeon).", "r²SCAN single point with band energies (16 atoms, 36 k-points, bands at 4 k-points): 8 s on 4 vCPUs (AMD EPYC).", "r²SCANh single point (16 atoms, 36 k-points): 17 s on 16 vCPUs (AMD EPYC).", "Together these used 31 vCPU-minutes."]}}